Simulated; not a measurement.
{"formula": "GdY7O12", "space_group": "I2_12_12_1", "property": "band gap and magnetic moments under pressure", "method": {"name": "r²SCAN, from cells of slightly less and more volume with the shape and atoms relaxed, at 0 K", "program": "dft", "known_error": "In our tests of r²SCAN on nine mostly stiff crystals without moments, the gap's dE/d ln V was on average 1.0 eV from the measured one and its dE/dP 7 meV per GPa, though a soft crystal's error per GPa can be many times that, and those tests say nothing of a magnet's slopes."}, "notes": ["The remaining notes are on the crystal's structure and ground state.", "The gap in r²SCAN is typically 20 to 30% too narrow, by our tests.", "r²SCAN can choose the wrong magnetic order, or give one to a crystal that really has none."], "caution": "The crystal's structure or ground state is in some doubt; see the notes after the results.", "structure": {"cell": {"a": 10.63, "b": 10.633, "c": 10.639}, "sites": [["Gd", "4c", 0, 0.25, 0.2181], ["Y", "4a", 0.2832, 0, 0.25], ["Y", "4a", 0.7816, 0, 0.25], ["Y", "4b", 0.25, 0.2167, 0], ["Y", "4b", 0.25, 0.7176, 0], ["Y", "4c", 0, 0.25, 0.7174], ["Y", "8d", 0.0007, 0.4998, 0.9988], ["O", "8d", 0.0982, 0.1408, 0.8698], ["O", "8d", 0.0996, 0.3608, 0.3718], ["O", "8d", 0.1297, 0.4012, 0.6414], ["O", "8d", 0.1307, 0.0963, 0.139], ["O", "8d", 0.1404, 0.13, 0.5985], ["O", "8d", 0.1423, 0.3706, 0.0979]], "relaxed_in": "r²SCAN", "starting_structure": "a guess, made by putting other elements into another crystal's structure, and relaxing or resizing it with learned potentials"}, "values": {"gap_slope_with_pressure_meV_per_GPa": 17.8, "gap_slope_with_log_volume_eV": -2.64, "least_direct_gap_slope_with_log_volume_eV": -3.05, "log_moment_slope_with_log_volume": 0.02, "hydrostatic_bulk_modulus_GPa": 148}, "ground_state": {"method": "r²SCAN", "program": "dft", "energy_above_hull_meV_per_atom": 1, "band_gap_eV": 4.41, "magnetic_order": "ferromagnetic", "kind_of_order_is_decided_in_this_method": false}, "notes_on_the_results": {"notes": ["With 2% less and more volume (steps of 0.02 in ln V), and the shape and atoms relaxed, in the same magnetic order, the pressure changes by +3.09 and −2.83 GPa, which is a bulk modulus of 148 GPa. Each 1% of volume changes a by 0.33%, b by 0.34% and c by 0.33%.", "The r²SCAN gap changes by +51 meV when squeezed and by −55 meV when stretched, so dE/d ln V is −2.64 eV and dE/dP is 17.8 meV per GPa.", "The least direct gap changes by +60 meV when squeezed and by −63 meV when stretched, so its dE/d ln V is −3.05 eV and its dE/dP is 20.6 meV per GPa.", "The integral of the spin density's size, which is 0.35 μB per atom, changes by −0.03% when squeezed and by +0.03% when stretched, so d ln m/d ln V is 0.02. The net moment doesn't change.", "The remaining notes are on the crystal's structure and ground state.", "The magnetic order is undecided, since the lowest states are too close to rank with confidence.", "The gap depends on the order: in r²SCAN and on the same k-points, another state, with opposed spins and no net moment, has a gap that is 0.08 eV wider."]}, "run_times": {"this_property": ["r²SCAN relaxation in a fixed cell, 6 runs (40 atoms, 72 k-points, spin-polarised): from 77 s (1 step) to 3.3 min (4 steps) on 16 vCPUs (AMD EPYC), summing to 15 min.", "r²SCAN single point with band energies, 3 runs (40 atoms, 72 k-points, spin-polarised): from 70 s to 71 s (both of those: bands at 13 k-points) on 16 vCPUs (AMD EPYC), summing to 3.5 min.", "Together these used 4.8 vCPU-hours."]}}